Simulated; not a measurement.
{"series": "dissociative adsorption, as the face changes (reaction: SiHCl₃(g) → SiCl₃* + H*; crystal: Ge; cover of the other sites: none)", "what_changes": "the face", "about": "These values are gathered from the members' own records, and the series may have further members that aren't given here. A pair of members is compared in the methods that have both. The methods disagree on it if two put it in opposite orders, each by more than any stated margin, and it's otherwise too close to tell if one is within that margin. Signs are counted likewise. A percentage is null where the mean size is within the margin. Agreement between methods doesn't show that they're right.", "quantities": [{"quantity": "the barrier from the lowest earlier minimum on the surface to the saddle, in eV", "methods_and_checks": ["Plane-wave PAW DFT on slabs in the DFT code, with no zero-point terms. A learned potential proposed the structures, r²SCAN+rVV10 converged them, and any other method is a single point on those. This sort of step missed our check against measurements. Against 3 measured activation energies of hydrides' and HCl's sticking on Si(001) and Ge(001), with zero-point terms added and the lowest of our mechanisms for each, r²SCAN+rVV10 was off by 0.33 eV on average (98% of their mean size), and too low in each. On the same structures the error was 0.26 eV (77%) in HSE06-D3(BJ), 0.21 eV (62%) in rev-vdW-DF2, 0.19 eV (57%) in RPBE. An apparent activation energy of sticking is only a rough measure of the saddle's energy from the gas. RPBE has no dispersion term, so can put a state that dispersion binds, as it does a large adsorbed molecule, far too high. The methods' agreement is therefore also counted without it."], "members": [{"member": "(001)-2×1, at the two atoms of one dimer (bare Ge and bare Ge)", "r²SCAN+rVV10": 0.58, "HSE06-D3(BJ)": 0.68, "rev-vdW-DF2": 0.59, "RPBE": 0.4}, {"member": "(111)-2×2 with adatoms, at an adatom and the nearest rest atom (bare Ge and bare Ge)", "r²SCAN+rVV10": 0.57, "HSE06-D3(BJ)": 0.55, "rev-vdW-DF2": 0.61, "RPBE": 0.82}], "agreement": {"margin": 0.03, "all methods but RPBE": {"on_each_member's_sign": {"agree": 2, "disagree": 0}, "on_each_pair's_order": {"agree": 0, "disagree": 0, "too_close_to_tell": 1}}, "all methods": {"on_each_member's_sign": {"agree": 2, "disagree": 0}, "on_each_pair's_order": {"agree": 0, "disagree": 1}}, "HSE06-D3(BJ) against r²SCAN+rVV10": {"on_each_member's_sign": {"agree": 2, "disagree": 0}, "on_each_pair's_order": {"agree": 0, "disagree": 0, "too_close_to_tell": 1}, "mean_difference": 0.04, "mean_absolute_difference_as_percent_of_the_mean_size": 10.4, "mean_absolute_difference_in_changes_between_members_as_percent_of_their_mean_size": null}, "rev-vdW-DF2 against r²SCAN+rVV10": {"on_each_member's_sign": {"agree": 2, "disagree": 0}, "on_each_pair's_order": {"agree": 0, "disagree": 0, "too_close_to_tell": 1}, "mean_difference": 0.025, "mean_absolute_difference_as_percent_of_the_mean_size": 4.3, "mean_absolute_difference_in_changes_between_members_as_percent_of_their_mean_size": null}, "RPBE against r²SCAN+rVV10": {"on_each_member's_sign": {"agree": 2, "disagree": 0}, "on_each_pair's_order": {"agree": 0, "disagree": 0, "too_close_to_tell": 1}, "mean_difference": 0.035, "mean_absolute_difference_as_percent_of_the_mean_size": 37.4, "mean_absolute_difference_in_changes_between_members_as_percent_of_their_mean_size": null}}}, {"quantity": "the largest rise on the whole way from the reactants to the products, any desorption included, in eV", "methods_and_checks": ["Plane-wave PAW DFT on slabs in the DFT code, with no zero-point terms. A learned potential proposed the structures, r²SCAN+rVV10 converged them, and any other method is a single point on those. This sort of step missed our check against measurements. Against 3 measured activation energies of hydrides' and HCl's sticking on Si(001) and Ge(001), with zero-point terms added and the lowest of our mechanisms for each, r²SCAN+rVV10 was off by 0.33 eV on average (98% of their mean size), and too low in each. On the same structures the error was 0.26 eV (77%) in HSE06-D3(BJ), 0.21 eV (62%) in rev-vdW-DF2, 0.19 eV (57%) in RPBE. An apparent activation energy of sticking is only a rough measure of the saddle's energy from the gas. RPBE has no dispersion term, so can put a state that dispersion binds, as it does a large adsorbed molecule, far too high. The methods' agreement is therefore also counted without it."], "members": [{"member": "(001)-2×1, at the two atoms of one dimer (bare Ge and bare Ge)", "r²SCAN+rVV10": 0.58, "HSE06-D3(BJ)": 0.68, "rev-vdW-DF2": 0.59, "RPBE": 0.79}, {"member": "(111)-2×2 with adatoms, at an adatom and the nearest rest atom (bare Ge and bare Ge)", "r²SCAN+rVV10": 0.57, "HSE06-D3(BJ)": 0.55, "rev-vdW-DF2": 0.61, "RPBE": 1.03}], "agreement": {"margin": 0.03, "all methods but RPBE": {"on_each_member's_sign": {"agree": 2, "disagree": 0}, "on_each_pair's_order": {"agree": 0, "disagree": 0, "too_close_to_tell": 1}}, "all methods": {"on_each_member's_sign": {"agree": 2, "disagree": 0}, "on_each_pair's_order": {"agree": 0, "disagree": 1}}, "HSE06-D3(BJ) against r²SCAN+rVV10": {"on_each_member's_sign": {"agree": 2, "disagree": 0}, "on_each_pair's_order": {"agree": 0, "disagree": 0, "too_close_to_tell": 1}, "mean_difference": 0.04, "mean_absolute_difference_as_percent_of_the_mean_size": 10.4, "mean_absolute_difference_in_changes_between_members_as_percent_of_their_mean_size": null}, "rev-vdW-DF2 against r²SCAN+rVV10": {"on_each_member's_sign": {"agree": 2, "disagree": 0}, "on_each_pair's_order": {"agree": 0, "disagree": 0, "too_close_to_tell": 1}, "mean_difference": 0.025, "mean_absolute_difference_as_percent_of_the_mean_size": 4.3, "mean_absolute_difference_in_changes_between_members_as_percent_of_their_mean_size": null}, "RPBE against r²SCAN+rVV10": {"on_each_member's_sign": {"agree": 2, "disagree": 0}, "on_each_pair's_order": {"agree": 0, "disagree": 0, "too_close_to_tell": 1}, "mean_difference": 0.335, "mean_absolute_difference_as_percent_of_the_mean_size": 58.3, "mean_absolute_difference_in_changes_between_members_as_percent_of_their_mean_size": null}}}, {"quantity": "the saddle's energy from the gas, in eV", "methods_and_checks": ["Plane-wave PAW DFT on slabs in the DFT code, with no zero-point terms. A learned potential proposed the structures, r²SCAN+rVV10 converged them, and any other method is a single point on those. This sort of step missed our check against measurements. Against 3 measured activation energies of hydrides' and HCl's sticking on Si(001) and Ge(001), with zero-point terms added and the lowest of our mechanisms for each, r²SCAN+rVV10 was off by 0.33 eV on average (98% of their mean size), and too low in each. On the same structures the error was 0.26 eV (77%) in HSE06-D3(BJ), 0.21 eV (62%) in rev-vdW-DF2, 0.19 eV (57%) in RPBE. An apparent activation energy of sticking is only a rough measure of the saddle's energy from the gas. RPBE has no dispersion term, so can put a state that dispersion binds, as it does a large adsorbed molecule, far too high. The methods' agreement is therefore also counted without it."], "members": [{"member": "(001)-2×1, at the two atoms of one dimer (bare Ge and bare Ge)", "r²SCAN+rVV10": 0.1, "HSE06-D3(BJ)": 0.0, "rev-vdW-DF2": 0.18, "RPBE": 0.79}, {"member": "(111)-2×2 with adatoms, at an adatom and the nearest rest atom (bare Ge and bare Ge)", "r²SCAN+rVV10": 0.16, "HSE06-D3(BJ)": -0.05, "rev-vdW-DF2": 0.22, "RPBE": 1.03}], "agreement": {"margin": 0.03, "all methods but RPBE": {"on_each_member's_sign": {"agree": 0, "disagree": 1, "too_close_to_tell": 1}, "on_each_pair's_order": {"agree": 0, "disagree": 1}}, "all methods": {"on_each_member's_sign": {"agree": 0, "disagree": 1, "too_close_to_tell": 1}, "on_each_pair's_order": {"agree": 0, "disagree": 1}}, "HSE06-D3(BJ) against r²SCAN+rVV10": {"on_each_member's_sign": {"agree": 0, "disagree": 1, "too_close_to_tell": 1}, "on_each_pair's_order": {"agree": 0, "disagree": 1}, "mean_difference": -0.155, "mean_absolute_difference_as_percent_of_the_mean_size": 119.2, "mean_absolute_difference_in_changes_between_members_as_percent_of_their_mean_size": 183.3}, "rev-vdW-DF2 against r²SCAN+rVV10": {"on_each_member's_sign": {"agree": 2, "disagree": 0}, "on_each_pair's_order": {"agree": 1, "disagree": 0}, "mean_difference": 0.07, "mean_absolute_difference_as_percent_of_the_mean_size": 53.8, "mean_absolute_difference_in_changes_between_members_as_percent_of_their_mean_size": 33.3}, "RPBE against r²SCAN+rVV10": {"on_each_member's_sign": {"agree": 2, "disagree": 0}, "on_each_pair's_order": {"agree": 1, "disagree": 0}, "mean_difference": 0.78, "mean_absolute_difference_as_percent_of_the_mean_size": 600.0, "mean_absolute_difference_in_changes_between_members_as_percent_of_their_mean_size": 300.0}}}, {"quantity": "the adsorption energy, in eV", "methods_and_checks": ["Plane-wave PAW DFT on slabs in the DFT code, with no zero-point terms. A learned potential proposed the structures, r²SCAN+rVV10 converged them, and any other method is a single point on those. This sort of step missed our check against measurements. Against 3 measured activation energies of hydrides' and HCl's sticking on Si(001) and Ge(001), with zero-point terms added and the lowest of our mechanisms for each, r²SCAN+rVV10 was off by 0.33 eV on average (98% of their mean size), and too low in each. On the same structures the error was 0.26 eV (77%) in HSE06-D3(BJ), 0.21 eV (62%) in rev-vdW-DF2, 0.19 eV (57%) in RPBE. An apparent activation energy of sticking is only a rough measure of the saddle's energy from the gas. RPBE has no dispersion term, so can put a state that dispersion binds, as it does a large adsorbed molecule, far too high. The methods' agreement is therefore also counted without it."], "members": [{"member": "(001)-2×1, at the two atoms of one dimer (bare Ge and bare Ge)", "r²SCAN+rVV10": -0.48, "HSE06-D3(BJ)": -0.67, "rev-vdW-DF2": -0.41, "RPBE": 0.38}, {"member": "(111)-2×2 with adatoms, at an adatom and the nearest rest atom (bare Ge and bare Ge)", "r²SCAN+rVV10": -0.41, "HSE06-D3(BJ)": -0.6, "rev-vdW-DF2": -0.39, "RPBE": 0.21}], "agreement": {"margin": 0.03, "all methods but RPBE": {"on_each_member's_sign": {"agree": 2, "disagree": 0}, "on_each_pair's_order": {"agree": 0, "disagree": 0, "too_close_to_tell": 1}}, "all methods": {"on_each_member's_sign": {"agree": 0, "disagree": 2}, "on_each_pair's_order": {"agree": 0, "disagree": 1}}, "HSE06-D3(BJ) against r²SCAN+rVV10": {"on_each_member's_sign": {"agree": 2, "disagree": 0}, "on_each_pair's_order": {"agree": 1, "disagree": 0}, "mean_difference": -0.19, "mean_absolute_difference_as_percent_of_the_mean_size": 42.7, "mean_absolute_difference_in_changes_between_members_as_percent_of_their_mean_size": 0.0}, "rev-vdW-DF2 against r²SCAN+rVV10": {"on_each_member's_sign": {"agree": 2, "disagree": 0}, "on_each_pair's_order": {"agree": 0, "disagree": 0, "too_close_to_tell": 1}, "mean_difference": 0.045, "mean_absolute_difference_as_percent_of_the_mean_size": 10.1, "mean_absolute_difference_in_changes_between_members_as_percent_of_their_mean_size": 71.4}, "RPBE against r²SCAN+rVV10": {"on_each_member's_sign": {"agree": 0, "disagree": 2}, "on_each_pair's_order": {"agree": 0, "disagree": 1}, "mean_difference": 0.74, "mean_absolute_difference_as_percent_of_the_mean_size": 166.3, "mean_absolute_difference_in_changes_between_members_as_percent_of_their_mean_size": 342.9}}}, {"quantity": "the reaction energy, in eV", "methods_and_checks": ["Plane-wave PAW DFT on slabs in the DFT code, with no zero-point terms. A learned potential proposed the structures, r²SCAN+rVV10 converged them, and any other method is a single point on those. This sort of step missed our check against measurements. Against 3 measured activation energies of hydrides' and HCl's sticking on Si(001) and Ge(001), with zero-point terms added and the lowest of our mechanisms for each, r²SCAN+rVV10 was off by 0.33 eV on average (98% of their mean size), and too low in each. On the same structures the error was 0.26 eV (77%) in HSE06-D3(BJ), 0.21 eV (62%) in rev-vdW-DF2, 0.19 eV (57%) in RPBE. An apparent activation energy of sticking is only a rough measure of the saddle's energy from the gas. RPBE has no dispersion term, so can put a state that dispersion binds, as it does a large adsorbed molecule, far too high. The methods' agreement is therefore also counted without it."], "members": [{"member": "(001)-2×1, at the two atoms of one dimer (bare Ge and bare Ge)", "r²SCAN+rVV10": -1.76, "HSE06-D3(BJ)": -1.94, "rev-vdW-DF2": -1.42, "RPBE": -0.72}, {"member": "(111)-2×2 with adatoms, at an adatom and the nearest rest atom (bare Ge and bare Ge)", "r²SCAN+rVV10": -1.16, "HSE06-D3(BJ)": -1.47, "rev-vdW-DF2": -0.83, "RPBE": -0.12}], "agreement": {"margin": 0.03, "all methods but RPBE": {"on_each_member's_sign": {"agree": 2, "disagree": 0}, "on_each_pair's_order": {"agree": 1, "disagree": 0}}, "all methods": {"on_each_member's_sign": {"agree": 2, "disagree": 0}, "on_each_pair's_order": {"agree": 1, "disagree": 0}}, "HSE06-D3(BJ) against r²SCAN+rVV10": {"on_each_member's_sign": {"agree": 2, "disagree": 0}, "on_each_pair's_order": {"agree": 1, "disagree": 0}, "mean_difference": -0.245, "mean_absolute_difference_as_percent_of_the_mean_size": 16.8, "mean_absolute_difference_in_changes_between_members_as_percent_of_their_mean_size": 21.7}, "rev-vdW-DF2 against r²SCAN+rVV10": {"on_each_member's_sign": {"agree": 2, "disagree": 0}, "on_each_pair's_order": {"agree": 1, "disagree": 0}, "mean_difference": 0.335, "mean_absolute_difference_as_percent_of_the_mean_size": 22.9, "mean_absolute_difference_in_changes_between_members_as_percent_of_their_mean_size": 1.7}, "RPBE against r²SCAN+rVV10": {"on_each_member's_sign": {"agree": 2, "disagree": 0}, "on_each_pair's_order": {"agree": 1, "disagree": 0}, "mean_difference": 1.04, "mean_absolute_difference_as_percent_of_the_mean_size": 71.2, "mean_absolute_difference_in_changes_between_members_as_percent_of_their_mean_size": 0.0}}}]}